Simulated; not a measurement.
{"formula": "LaCoIn5", "space_group": "P4/mmm", "property": "magnetic moments under pressure", "method": {"name": "r²SCAN, from cells of slightly less and more volume with the shape and atoms relaxed, at 0 K", "program": "dft", "known_error": "In our tests of r²SCAN on three strongly magnetic metals, the net moment's fall with pressure was within 12% of the measured one in two of them, but three times too small in YFe₂, and in 29 crystals whose d ln m/d ln V was 1 or more, another meta-GGA found no magnetic order in half, and typically differed by a factor of two in the rest."}, "notes": ["The remaining notes are on the crystal's structure and ground state.", "r²SCAN puts the magnetic metals Cr, Fe and Co too low in energy beside many of their compounds, so one that has been made can seem unstable, most of all where that element is among its competing phases."], "caution": "The crystal's structure or ground state is in some doubt; see the notes after the results.", "values": {"log_moment_slope_with_log_volume": 7.25, "hydrostatic_bulk_modulus_GPa": 63.8}, "structure": {"cell": {"a": 4.644, "c": 7.643}, "sites": [["La", "1a", 0, 0, 0], ["Co", "1b", 0, 0, 0.5], ["In", "1c", 0.5, 0.5, 0], ["In", "4i", 0, 0.5, 0.3124]], "relaxed_in": "r²SCAN", "starting_structure": "a calculated one from the Materials Project"}, "ground_state": {"method": "r²SCAN", "program": "dft", "energy_above_hull_meV_per_atom": 16, "magnetic_order": "antiferromagnetic"}, "notes_on_the_results": {"notes": ["With 2% less and more volume (steps of 0.02 in ln V), and the shape and atoms relaxed, in the same magnetic order, the pressure changes by +1.34 and −1.21 GPa, which is a bulk modulus of 63.8 GPa. Each 1% of volume changes a by 0.35% and c by 0.30%.", "The integral of the spin density's size, which is 0.18 μB per atom, changes by −15.70% when squeezed and by +13.31% when stretched, so d ln m/d ln V is 7.25.", "The remaining notes are on the crystal's structure and ground state.", "Only some starts reach its moments, and DFT often gives such a metal moments that the real one lacks, so this one's may not be real."]}, "run_times": {"this_property": ["r²SCAN relaxation in a fixed cell, 5 runs (14 atoms, 256 k-points, spin-polarised): from 15 s (1 step) to 26 s (3 steps) on 16 vCPUs (AMD EPYC), summing to 1.7 min."]}}